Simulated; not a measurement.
{"material": "amorphous Al₂Ge₂O₇ on 4H-SiC", "family": "amorphous insulators on GaN and silicon carbide", "design": {"channel": "4H-SiC", "host": "Ge", "guest": "Al", "share": 0.5, "nitrogen": 0}, "what": "one periodic stack of amorphous Al₂Ge₂O₇ and 4H-SiC(0001), with two interfaces", "formula": "Al20C120Ge20H24O82Si120", "method": "Quenched from the melt with the learned potential PET-MAD, and partly relaxed in r²SCAN with the channel's inner planes held. The barriers use this stack's line-up, HSE06 edges for the channel, and dielectric-dependent PBE0 edges for the vibrating glass. The channel is two mirrored halves, whose backs are capped with hydrogen and face each other across a gap.", "check_against_measurements": {"summary": "Barriers for holes were compared with 18 photoemission values from three groups, mostly of simple oxides on GaN. A change of insulator within one group's values was 0.63 eV off, against 1.03 eV for predicting no change, but among the metal oxides alone it was hardly better than predicting no change. Barriers for electrons failed the same check (1.6 eV off, no better than no change), and oxynitrides, the interface's own dipole and the other properties are unchecked.", "properties": {"barrier for holes": {"bar": "missed, with an error in a change of 0.63 eV, where 0.5 was allowed and predicting no change gives 1.03", "least_change_taken_as_resolved": "0.65 eV"}}, "failed": {"barrier for electrons": "an error in a change of 1.63 eV, against a bar of 0.50 and 1.60 for predicting no change"}}, "known_limit": "Against 12 measured cases on GaN and SiC, ten of this method's conduction edges were within about 0.8 eV, as often high as low. MgO's was about 3 eV too low, and that of an oxide of Al and Ti 1.5 eV too high. So a change in the barrier for electrons between insulators was no better than predicting none.", "caveats": ["By our own rule, a cell is partly crystallised if its cations' strongest Bragg peak is over half a perfect crystal's. Glassy ones have 0.15 to 0.4 of it, and some lie between.", "The hybrid's gaps of these glasses can miss those of real films by about 2 eV either way. Silica's is 9.9 eV against a measured 8.9 (Afanas'ev and Stesmans, 2000), and MgO's barriers on GaN are 2.3 eV for holes and 0.1 for electrons, against a measured 1.2 and 2.8 (Supardan and colleagues, 2019)."], "against_photoemission": "This very pair wasn't compared. In the check's Al₂O₃ on 4H-SiC, the insulator's conduction edge over the channel's valence edge is 0.82 eV below one group's measured value, and the barrier for holes is 0.71 eV above one group's measured value. In the check's Al₂Hf₂O₇ on 4H-SiC, the insulator's conduction edge over the channel's valence edge is 0.24 eV below one group's measured value, and the barrier for holes is 1.01 eV above one group's measured value. This design may miss by another amount.", "quench_ps": 13.8, "partly_crystallised": false, "strongest_bragg_peak_of_the_cations": 0.219, "barriers_ev": {"electrons": -0.229, "holes": 3.883}, "r2scan_gap_at_one_k_point_ev": 1.439, "largest_force_left_ev_angstrom": 0.062, "structure_from_learned_potential": {"lattice_angstrom": [[9.228, 5.328, 0.0], [-9.228, 5.328, 0.0], [0.0, 0.0, 47.074]], "sites_fractional": [["Si", 0.0065, 0.509, 0.582], ["Si", 0.1665, 0.8346, 0.5832], ["Si", 0.9993, 0.9978, 0.5818], ["Si", 0.1667, 0.3366, 0.5836], ["Si", 0.3346, 0.6713, 0.5815], ["Si", 0.3458, 0.1752, 0.5832], ["Si", 0.4992, 0.502, 0.5807], ["Si", 0.6655, 0.8363, 0.5812], ["Si", 0.5034, 0.0005, 0.5829], ["Si", 0.6727, 0.3402, 0.5821], ["Si", 0.8366, 0.6671, 0.5813], ["Si", 0.8337, 0.1665, 0.5838], ["C", 0.1702, 0.6722, 0.5681], ["C", 0.3353, 0.0024, 0.5704], ["C", 0.1705, 0.1693, 0.571], ["C", 0.3314, 0.5018, 0.5687], ["C", 0.501, 0.8349, 0.5679], ["C", 0.5055, 0.3386, 0.5678], ["C", 0.6688, 0.6696, 0.5691], ["C", 0.8348, 0.0019, 0.5685], ["C", 0.6686, 0.1694, 0.5697], ["C", 0.8379, 0.5028, 0.5678], ["C", 0.0026, 0.8348, 0.5683], ["C", 0.0007, 0.336, 0.5701], ["Si", 0.1671, 0.6678, 0.5285], ["Si", 0.3335, 0.0003, 0.5295], ["Si", 0.1675, 0.1674, 0.5296], ["Si", 0.3322, 0.5, 0.5287], ["Si", 0.5, 0.8337, 0.5284], ["Si", 0.5009, 0.3339, 0.5284], ["Si", 0.6671, 0.6672, 0.5287], ["Si", 0.8334, 0.0004, 0.5287], ["Si", 0.6671, 0.1671, 0.5293], ["Si", 0.8341, 0.5002, 0.5284], ["Si", 0.0007, 0.8334, 0.5286], ["Si", 0.9998, 0.3337, 0.5294], ["C", 0.1667, 0.5, 0.5154], ["C", 0.3333, 0.8333, 0.5154], ["C", 0.1667, 1.0, 0.5154], ["C", 0.3333, 0.3333, 0.5154], ["C", 0.5, 0.6667, 0.5154], ["C", 0.5, 0.1667, 0.5154], ["C", 0.6667, 0.5, 0.5154], ["C", 0.8333, 0.8333, 0.5154], ["C", 0.6667, 1.0, 0.5154], ["C", 0.8333, 0.3333, 0.5154], ["C", 0.0, 0.6667, 0.5154], ["C", 0.0, 0.1667, 0.5154], ["Si", 0.1667, 0.5, 0.4752], ["Si", 0.3333, 0.8333, 0.4752], ["Si", 0.1667, 1.0, 0.4752], ["Si", 0.3333, 0.3333, 0.4752], ["Si", 0.5, 0.6667, 0.4752], ["Si", 0.5, 0.1667, 0.4752], ["Si", 0.6667, 0.5, 0.4752], ["Si", 0.8333, 0.8333, 0.4752], ["Si", 0.6667, 1.0, 0.4752], ["Si", 0.8333, 0.3333, 0.4752], ["Si", 0.0, 0.6667, 0.4752], ["Si", 0.0, 0.1667, 0.4752], ["C", 0.1667, 0.6667, 0.4618], ["C", 0.3333, 0.0, 0.4618], ["C", 0.1667, 0.1667, 0.4618], ["C", 0.3333, 0.5, 0.4618], ["C", 0.5, 0.8333, 0.4618], ["C", 0.5, 0.3333, 0.4618], ["C", 0.6667, 0.6667, 0.4618], ["C", 0.8333, 0.0, 0.4618], ["C", 0.6667, 0.1667, 0.4618], ["C", 0.8333, 0.5, 0.4618], ["C", 0.0, 0.8333, 0.4618], ["C", 0.0, 0.3333, 0.4618], ["Si", 0.1667, 0.6667, 0.4217], ["Si", 0.3333, 0.0, 0.4217], ["Si", 0.1667, 0.1667, 0.4217], ["Si", 0.3333, 0.5, 0.4217], ["Si", 0.5, 0.8333, 0.4217], ["Si", 0.5, 0.3333, 0.4217], ["Si", 0.6667, 0.6667, 0.4217], ["Si", 0.8333, 0.0, 0.4217], ["Si", 0.6667, 0.1667, 0.4217], ["Si", 0.8333, 0.5, 0.4217], ["Si", 0.0, 0.8333, 0.4217], ["Si", 0.0, 0.3333, 0.4217], ["C", 1.0, 0.5, 0.4084], ["C", 0.1667, 0.8333, 0.4084], ["C", 0.0, 0.0, 0.4084], ["C", 0.1667, 0.3333, 0.4084], ["C", 0.3333, 0.6667, 0.4084], ["C", 0.3333, 0.1667, 0.4084], ["C", 0.5, 0.5, 0.4084], ["C", 0.6667, 0.8333, 0.4084], ["C", 0.5, 1.0, 0.4084], ["C", 0.6667, 0.3333, 0.4084], ["C", 0.8333, 0.6667, 0.4084], ["C", 0.8333, 0.1667, 0.4084], ["Si", 1.0, 0.5, 0.3682], ["Si", 0.1667, 0.8333, 0.3682], ["Si", 0.0, 0.0, 0.3682], ["Si", 0.1667, 0.3333, 0.3682], ["Si", 0.3333, 0.6667, 0.3682], ["Si", 0.3333, 0.1667, 0.3682], ["Si", 0.5, 0.5, 0.3682], ["Si", 0.6667, 0.8333, 0.3682], ["Si", 0.5, 1.0, 0.3682], ["Si", 0.6667, 0.3333, 0.3682], ["Si", 0.8333, 0.6667, 0.3682], ["Si", 0.8333, 0.1667, 0.3682], ["C", 0.1667, 0.6667, 0.3548], ["C", 0.3333, 0.0, 0.3548], ["C", 0.1667, 0.1667, 0.3548], ["C", 0.3333, 0.5, 0.3548], ["C", 0.5, 0.8333, 0.3548], ["C", 0.5, 0.3333, 0.3548], ["C", 0.6667, 0.6667, 0.3548], ["C", 0.8333, 0.0, 0.3548], ["C", 0.6667, 0.1667, 0.3548], ["C", 0.8333, 0.5, 0.3548], ["C", 0.0, 0.8333, 0.3548], ["C", 0.0, 0.3333, 0.3548], ["H", 0.1667, 0.6667, 0.3321], ["H", 0.3333, 0.0, 0.3321], ["H", 0.1667, 0.1667, 0.3321], ["H", 0.3333, 0.5, 0.3321], ["H", 0.5, 0.8333, 0.3321], ["H", 0.5, 0.3333, 0.3321], ["H", 0.6667, 0.6667, 0.3321], ["H", 0.8333, 0.0, 0.3321], ["H", 0.6667, 0.1667, 0.3321], ["H", 0.8333, 0.5, 0.3321], ["H", 0.0, 0.8333, 0.3321], ["H", 0.0, 0.3333, 0.3321], ["Si", 0.9989, 0.5035, 0.0028], ["Si", 0.1611, 0.8313, 0.0007], ["Si", 0.9947, 0.9953, 0.9983], ["Si", 0.1659, 0.336, 0.9988], ["Si", 0.3271, 0.6716, 0.0], ["Si", 0.3335, 0.1673, 0.9989], ["Si", 0.5014, 0.5121, 0.9985], ["Si", 0.6659, 0.8381, 0.0017], ["Si", 0.4987, 0.0004, 0.9989], ["Si", 0.661, 0.3353, 0.9981], ["Si", 0.832, 0.667, 0.0021], ["Si", 0.8368, 0.1763, 0.9975], ["C", 0.1643, 0.6687, 0.0153], ["C", 0.3318, 0.0006, 0.0128], ["C", 0.1642, 0.1655, 0.0111], ["C", 0.3322, 0.5046, 0.0122], ["C", 0.4967, 0.8344, 0.0137], ["C", 0.4974, 0.3392, 0.0119], ["C", 0.6664, 0.6706, 0.0142], ["C", 0.8344, 0.0067, 0.0123], ["C", 0.6657, 0.1698, 0.0115], ["C", 0.8281, 0.4978, 0.0136], ["C", 0.9975, 0.8348, 0.0143], ["C", 0.0006, 0.3362, 0.014], ["Si", 0.1668, 0.6671, 0.0543], ["Si", 0.3333, 0.0002, 0.053], ["Si", 0.166, 0.1661, 0.0524], ["Si", 0.3332, 0.5008, 0.0528], ["Si", 0.4991, 0.8335, 0.0535], ["Si", 0.4996, 0.3346, 0.0527], ["Si", 0.6662, 0.6669, 0.0538], ["Si", 0.8342, 0.002, 0.0528], ["Si", 0.6668, 0.1674, 0.0524], ["Si", 0.8317, 0.4988, 0.0537], ["Si", 0.9998, 0.8341, 0.0538], ["Si", 0.0, 0.3332, 0.0535], ["C", 0.1667, 0.5, 0.0667], ["C", 0.3333, 0.8333, 0.0667], ["C", 0.1667, 1.0, 0.0667], ["C", 0.3333, 0.3333, 0.0667], ["C", 0.5, 0.6667, 0.0667], ["C", 0.5, 0.1667, 0.0667], ["C", 0.6667, 0.5, 0.0667], ["C", 0.8333, 0.8333, 0.0667], ["C", 0.6667, 1.0, 0.0667], ["C", 0.8333, 0.3333, 0.0667], ["C", 0.0, 0.6667, 0.0667], ["C", 0.0, 0.1667, 0.0667], ["Si", 0.1667, 0.5, 0.107], ["Si", 0.3333, 0.8333, 0.107], ["Si", 0.1667, 1.0, 0.107], ["Si", 0.3333, 0.3333, 0.107], ["Si", 0.5, 0.6667, 0.107], ["Si", 0.5, 0.1667, 0.107], ["Si", 0.6667, 0.5, 0.107], ["Si", 0.8333, 0.8333, 0.107], ["Si", 0.6667, 1.0, 0.107], ["Si", 0.8333, 0.3333, 0.107], ["Si", 0.0, 0.6667, 0.107], ["Si", 0.0, 0.1667, 0.107], ["C", 0.1667, 0.6667, 0.1204], ["C", 0.3333, 0.0, 0.1204], ["C", 0.1667, 0.1667, 0.1204], ["C", 0.3333, 0.5, 0.1204], ["C", 0.5, 0.8333, 0.1204], ["C", 0.5, 0.3333, 0.1204], ["C", 0.6667, 0.6667, 0.1204], ["C", 0.8333, 0.0, 0.1204], ["C", 0.6667, 0.1667, 0.1204], ["C", 0.8333, 0.5, 0.1204], ["C", 0.0, 0.8333, 0.1204], ["C", 0.0, 0.3333, 0.1204], ["Si", 0.1667, 0.6667, 0.1605], ["Si", 0.3333, 0.0, 0.1605], ["Si", 0.1667, 0.1667, 0.1605], ["Si", 0.3333, 0.5, 0.1605], ["Si", 0.5, 0.8333, 0.1605], ["Si", 0.5, 0.3333, 0.1605], ["Si", 0.6667, 0.6667, 0.1605], ["Si", 0.8333, 0.0, 0.1605], ["Si", 0.6667, 0.1667, 0.1605], ["Si", 0.8333, 0.5, 0.1605], ["Si", 0.0, 0.8333, 0.1605], ["Si", 0.0, 0.3333, 0.1605], ["C", 1.0, 0.5, 0.1737], ["C", 0.1667, 0.8333, 0.1737], ["C", 0.0, 0.0, 0.1737], ["C", 0.1667, 0.3333, 0.1737], ["C", 0.3333, 0.6667, 0.1737], ["C", 0.3333, 0.1667, 0.1737], ["C", 0.5, 0.5, 0.1737], ["C", 0.6667, 0.8333, 0.1737], ["C", 0.5, 1.0, 0.1737], ["C", 0.6667, 0.3333, 0.1737], ["C", 0.8333, 0.6667, 0.1737], ["C", 0.8333, 0.1667, 0.1737], ["Si", 1.0, 0.5, 0.2139], ["Si", 0.1667, 0.8333, 0.2139], ["Si", 0.0, 0.0, 0.2139], ["Si", 0.1667, 0.3333, 0.2139], ["Si", 0.3333, 0.6667, 0.2139], ["Si", 0.3333, 0.1667, 0.2139], ["Si", 0.5, 0.5, 0.2139], ["Si", 0.6667, 0.8333, 0.2139], ["Si", 0.5, 1.0, 0.2139], ["Si", 0.6667, 0.3333, 0.2139], ["Si", 0.8333, 0.6667, 0.2139], ["Si", 0.8333, 0.1667, 0.2139], ["C", 0.1667, 0.6667, 0.2273], ["C", 0.3333, 0.0, 0.2273], ["C", 0.1667, 0.1667, 0.2273], ["C", 0.3333, 0.5, 0.2273], ["C", 0.5, 0.8333, 0.2273], ["C", 0.5, 0.3333, 0.2273], ["C", 0.6667, 0.6667, 0.2273], ["C", 0.8333, 0.0, 0.2273], ["C", 0.6667, 0.1667, 0.2273], ["C", 0.8333, 0.5, 0.2273], ["C", 0.0, 0.8333, 0.2273], ["C", 0.0, 0.3333, 0.2273], ["H", 0.1667, 0.6667, 0.2501], ["H", 0.3333, 0.0, 0.2501], ["H", 0.1667, 0.1667, 0.2501], ["H", 0.3333, 0.5, 0.2501], ["H", 0.5, 0.8333, 0.2501], ["H", 0.5, 0.3333, 0.2501], ["H", 0.6667, 0.6667, 0.2501], ["H", 0.8333, 0.0, 0.2501], ["H", 0.6667, 0.1667, 0.2501], ["H", 0.8333, 0.5, 0.2501], ["H", 0.0, 0.8333, 0.2501], ["H", 0.0, 0.3333, 0.2501], ["O", 0.6365, 0.8453, 0.7599], ["O", 0.9808, 0.9671, 0.9632], ["O", 0.8793, 0.3753, 0.6569], ["O", 0.1149, 0.9452, 0.6645], ["Ge", 0.8326, 0.4351, 0.8495], ["O", 0.6061, 0.654, 0.8247], ["Ge", 0.6909, 0.0245, 0.7692], ["Al", 0.8318, 0.9765, 0.6378], ["O", 0.5684, 0.0196, 0.7955], ["O", 0.4916, 0.7542, 0.9214], ["O", 0.0967, 0.4984, 0.9219], ["O", 0.8339, 0.1441, 0.618], ["O", 0.437, 0.3523, 0.9187], ["O", 0.1648, 0.8595, 0.8696], ["Ge", 0.0807, 0.8204, 0.7579], ["O", 0.4559, 0.9691, 0.8645], ["Ge", 0.7557, 0.2773, 0.7266], ["Ge", 0.4487, 0.2494, 0.7234], ["O", 0.6884, 0.3656, 0.6165], ["O", 0.6252, 0.3136, 0.7113], ["O", 0.1442, 0.3664, 0.6859], ["O", 0.1716, 0.5948, 0.6706], ["O", 0.3487, 0.0775, 0.7067], ["Al", 0.1258, 0.47, 0.8855], ["Ge", 0.2915, 0.8074, 0.8595], ["O", 0.3828, 0.2077, 0.868], ["O", 0.4522, 0.5549, 0.7684], ["Ge", 0.1662, 0.9963, 0.6981], ["Al", 0.9785, 0.8215, 0.64], ["Ge", 0.7847, 0.6924, 0.8253], ["O", 0.2709, 0.8216, 0.9206], ["O", 0.6191, 0.4816, 0.6598], ["O", 0.1099, 0.3317, 0.7439], ["Ge", 0.9134, 0.6561, 0.6986], ["O", 0.3322, 0.6871, 0.6161], ["O", 0.6467, 0.3377, 0.9629], ["Ge", 0.4722, 0.3636, 0.6382], ["O", 0.8252, 0.5998, 0.8517], ["O", 0.4842, 0.4981, 0.6149], ["Al", 0.0707, 0.2873, 0.7794], ["Ge", 0.1868, 0.2901, 0.7165], ["O", 0.8617, 0.2098, 0.9633], ["O", 0.9456, 0.4099, 0.8717], ["O", 0.8741, 0.4275, 0.8146], ["O", 0.4968, 0.9912, 0.9645], ["O", 0.1336, 0.451, 0.7964], ["O", 0.9449, 0.5226, 0.7113], ["Al", 0.5464, 0.5326, 0.7959], ["O", 0.3748, 0.3616, 0.7154], ["O", 0.3105, 0.6905, 0.965], ["O", 0.6655, 0.8417, 0.9673], ["O", 0.3129, 0.2883, 0.6608], ["Ge", 0.2886, 0.2539, 0.8957], ["O", 0.439, 0.3541, 0.8101], ["Al", 0.3205, 0.1902, 0.7882], ["O", 0.3815, 0.679, 0.7202], ["Ge", 0.1473, 0.2732, 0.6526], ["Ge", 0.379, 0.9387, 0.7955], ["O", 0.909, 0.8747, 0.8202], ["O", 0.5206, 0.1479, 0.9154], ["O", 0.6602, 0.8477, 0.6164], ["Ge", 0.1699, 0.902, 0.9055], ["O", 0.3443, 0.1634, 0.9641], ["O", 0.3846, 0.1993, 0.6173], ["O", 0.8787, 0.1021, 0.7817], ["Al", 0.9629, 0.9906, 0.7909], ["O", 0.1943, 0.3403, 0.8861], ["O", 0.1386, 0.1622, 0.7901], ["O", 0.0193, 0.5392, 0.6166], ["O", 0.7471, 0.7462, 0.9221], ["O", 0.2466, 0.6337, 0.8679], ["O", 0.5114, 0.5411, 0.9636], ["O", 0.8179, 0.82, 0.6557], ["O", 0.95, 0.6577, 0.6615], ["O", 0.1388, 0.8044, 0.9671], ["O", 0.377, 0.0951, 0.8132], ["O", 0.3418, 0.7527, 0.7741], ["Al", 0.1973, 0.697, 0.6379], ["O", 0.6922, 0.0016, 0.6605], ["Al", 0.1832, 0.6284, 0.7939], ["O", 0.1586, 0.3443, 0.9645], ["O", 0.1493, 0.8205, 0.6186], ["Al", 0.0191, 0.364, 0.9501], ["Al", 0.139, 0.6631, 0.9457], ["O", 0.0384, 0.6543, 0.776], ["Ge", 0.4563, 0.7051, 0.7536], ["O", 0.163, 0.3454, 0.6188], ["Al", 0.3596, 0.6885, 0.6842], ["Al", 0.8222, 0.1897, 0.6616], ["Ge", 0.4925, 0.2519, 0.9409], ["Al", 0.4742, 0.255, 0.8351], ["O", 0.9678, 0.1378, 0.6594], ["O", 0.3724, 0.8318, 0.6615], ["O", 0.8514, 0.6623, 0.6158], ["Ge", 0.5307, 0.8724, 0.6414], ["O", 0.6585, 0.0951, 0.7389], ["O", 0.7395, 0.5727, 0.7917], ["O", 0.6373, 0.2835, 0.8535], ["O", 0.9634, 0.8818, 0.7635], ["O", 0.0758, 0.8154, 0.7184], ["O", 0.5094, 0.9911, 0.6171], ["Ge", 0.9001, 0.8024, 0.944], ["Al", 0.8519, 0.4963, 0.7832], ["Al", 0.4253, 0.8463, 0.9413], ["O", 0.4353, 0.2387, 0.7598], ["O", 0.1856, 0.0728, 0.9096], ["Al", 0.0103, 0.4419, 0.6862], ["O", 0.2659, 0.7885, 0.8201], ["O", 0.7585, 0.6633, 0.7036], ["Ge", 0.5906, 0.7004, 0.9419], ["O", 0.0993, 0.0997, 0.714], ["O", 0.5177, 0.7022, 0.6668], ["O", 0.8647, 0.2551, 0.7006], ["O", 0.0049, 0.7694, 0.9195], ["O", 0.2539, 0.9499, 0.7704], ["Al", 0.8475, 0.5004, 0.6357], ["O", 0.819, 0.3667, 0.7585], ["Al", 0.6665, 0.6654, 0.671], ["O", 0.0091, 0.5103, 0.9678], ["O", 0.8289, 0.6577, 0.9677], ["O", 0.9783, 0.9708, 0.6164], ["Al", 0.5106, 0.1396, 0.8793]]}, "structure_after_r2scan": {"lattice_angstrom": [[9.228, 5.328, 0.0], [-9.228, 5.328, 0.0], [0.0, 0.0, 47.074]], "sites_fractional": [["Si", 0.0024, 0.5024, 0.5813], ["Si", 0.1653, 0.8296, 0.5828], ["Si", 0.9979, 0.9932, 0.5819], ["Si", 0.1682, 0.3337, 0.5837], ["Si", 0.3321, 0.6675, 0.5818], ["Si", 0.3431, 0.1703, 0.5826], ["Si", 0.4998, 0.4994, 0.5811], ["Si", 0.6649, 0.8339, 0.5818], ["Si", 0.502, 0.9998, 0.5824], ["Si", 0.6685, 0.3345, 0.581], ["Si", 0.8355, 0.6633, 0.5816], ["Si", 0.8348, 0.1662, 0.5836], ["C", 0.1675, 0.6672, 0.5679], ["C", 0.3335, 0.9983, 0.5701], ["C", 0.1685, 0.1652, 0.5711], ["C", 0.3327, 0.4999, 0.5692], ["C", 0.5001, 0.8329, 0.5686], ["C", 0.5031, 0.3353, 0.5675], ["C", 0.6685, 0.668, 0.5696], ["C", 0.8341, 0.9996, 0.5692], ["C", 0.6683, 0.1667, 0.5694], ["C", 0.8349, 0.4985, 0.5678], ["C", 0.0013, 0.8311, 0.5684], ["C", 0.0016, 0.3332, 0.57], ["Si", 0.1667, 0.6669, 0.5284], ["Si", 0.333, 0.9993, 0.5292], ["Si", 0.167, 0.1665, 0.5295], ["Si", 0.3326, 0.4997, 0.5289], ["Si", 0.4999, 0.8332, 0.5286], ["Si", 0.5005, 0.3335, 0.5282], ["Si", 0.6672, 0.6671, 0.5289], ["Si", 0.8333, 1.0, 0.5289], ["Si", 0.6671, 0.1667, 0.529], ["Si", 0.8336, 0.4997, 0.5282], ["Si", 0.0005, 0.8327, 0.5286], ["Si", 0.0002, 0.3332, 0.5292], ["C", 0.1667, 0.5, 0.5154], ["C", 0.3333, 0.8333, 0.5154], ["C", 0.1667, 1.0, 0.5154], ["C", 0.3333, 0.3333, 0.5154], ["C", 0.5, 0.6667, 0.5154], ["C", 0.5, 0.1667, 0.5154], ["C", 0.6667, 0.5, 0.5154], ["C", 0.8333, 0.8333, 0.5154], ["C", 0.6667, 1.0, 0.5154], ["C", 0.8333, 0.3333, 0.5154], ["C", 0.0, 0.6667, 0.5154], ["C", 0.0, 0.1667, 0.5154], ["Si", 0.1667, 0.5, 0.4752], ["Si", 0.3333, 0.8333, 0.4752], ["Si", 0.1667, 1.0, 0.4752], ["Si", 0.3333, 0.3333, 0.4752], ["Si", 0.5, 0.6667, 0.4752], ["Si", 0.5, 0.1667, 0.4752], ["Si", 0.6667, 0.5, 0.4752], ["Si", 0.8333, 0.8333, 0.4752], ["Si", 0.6667, 1.0, 0.4752], ["Si", 0.8333, 0.3333, 0.4752], ["Si", 0.0, 0.6667, 0.4752], ["Si", 0.0, 0.1667, 0.4752], ["C", 0.1667, 0.6667, 0.4618], ["C", 0.3333, 0.0, 0.4618], ["C", 0.1667, 0.1667, 0.4618], ["C", 0.3333, 0.5, 0.4618], ["C", 0.5, 0.8333, 0.4618], ["C", 0.5, 0.3333, 0.4618], ["C", 0.6667, 0.6667, 0.4618], ["C", 0.8333, 0.0, 0.4618], ["C", 0.6667, 0.1667, 0.4618], ["C", 0.8333, 0.5, 0.4618], ["C", 0.0, 0.8333, 0.4618], ["C", 0.0, 0.3333, 0.4618], ["Si", 0.1667, 0.6667, 0.4217], ["Si", 0.3333, 0.0, 0.4217], ["Si", 0.1667, 0.1667, 0.4217], ["Si", 0.3333, 0.5, 0.4217], ["Si", 0.5, 0.8333, 0.4217], ["Si", 0.5, 0.3333, 0.4217], ["Si", 0.6667, 0.6667, 0.4217], ["Si", 0.8333, 0.0, 0.4217], ["Si", 0.6667, 0.1667, 0.4217], ["Si", 0.8333, 0.5, 0.4217], ["Si", 0.0, 0.8333, 0.4217], ["Si", 0.0, 0.3333, 0.4217], ["C", 1.0, 0.5, 0.4084], ["C", 0.1667, 0.8333, 0.4084], ["C", 0.0, 0.0, 0.4084], ["C", 0.1667, 0.3333, 0.4084], ["C", 0.3333, 0.6667, 0.4084], ["C", 0.3333, 0.1667, 0.4084], ["C", 0.5, 0.5, 0.4084], ["C", 0.6667, 0.8333, 0.4084], ["C", 0.5, 1.0, 0.4084], ["C", 0.6667, 0.3333, 0.4084], ["C", 0.8333, 0.6667, 0.4084], ["C", 0.8333, 0.1667, 0.4084], ["Si", 1.0, 0.5, 0.3682], ["Si", 0.1667, 0.8333, 0.3682], ["Si", 0.0, 0.0, 0.3682], ["Si", 0.1667, 0.3333, 0.3682], ["Si", 0.3333, 0.6667, 0.3682], ["Si", 0.3333, 0.1667, 0.3682], ["Si", 0.5, 0.5, 0.3682], ["Si", 0.6667, 0.8333, 0.3682], ["Si", 0.5, 1.0, 0.3682], ["Si", 0.6667, 0.3333, 0.3682], ["Si", 0.8333, 0.6667, 0.3682], ["Si", 0.8333, 0.1667, 0.3682], ["C", 0.1667, 0.6667, 0.3548], ["C", 0.3333, 0.0, 0.3548], ["C", 0.1667, 0.1667, 0.3548], ["C", 0.3333, 0.5, 0.3548], ["C", 0.5, 0.8333, 0.3548], ["C", 0.5, 0.3333, 0.3548], ["C", 0.6667, 0.6667, 0.3548], ["C", 0.8333, 0.0, 0.3548], ["C", 0.6667, 0.1667, 0.3548], ["C", 0.8333, 0.5, 0.3548], ["C", 0.0, 0.8333, 0.3548], ["C", 0.0, 0.3333, 0.3548], ["H", 0.1667, 0.6667, 0.3321], ["H", 0.3333, 0.0, 0.3321], ["H", 0.1667, 0.1667, 0.3321], ["H", 0.3333, 0.5, 0.3321], ["H", 0.5, 0.8333, 0.3321], ["H", 0.5, 0.3333, 0.3321], ["H", 0.6667, 0.6667, 0.3321], ["H", 0.8333, 0.0, 0.3321], ["H", 0.6667, 0.1667, 0.3321], ["H", 0.8333, 0.5, 0.3321], ["H", 0.0, 0.8333, 0.3321], ["H", 0.0, 0.3333, 0.3321], ["Si", 0.9986, 0.5005, 0.0029], ["Si", 0.1604, 0.8281, 0.0005], ["Si", 0.9947, 0.9927, 0.9984], ["Si", 0.1658, 0.3331, 0.9992], ["Si", 0.3276, 0.6686, 0.0007], ["Si", 0.333, 0.1644, 0.999], ["Si", 0.5012, 0.5089, 0.9985], ["Si", 0.6653, 0.8354, 0.0018], ["Si", 0.4976, 0.9973, 0.9993], ["Si", 0.6612, 0.3321, 0.9986], ["Si", 0.8316, 0.6644, 0.0022], ["Si", 0.8358, 0.1725, 0.9979], ["C", 0.164, 0.6662, 0.0152], ["C", 0.3308, 0.9978, 0.0127], ["C", 0.1641, 0.1632, 0.0111], ["C", 0.3323, 0.5018, 0.0122], ["C", 0.4968, 0.8322, 0.0139], ["C", 0.4973, 0.3366, 0.0118], ["C", 0.6663, 0.6682, 0.0141], ["C", 0.8339, 0.0037, 0.0122], ["C", 0.665, 0.1668, 0.0117], ["C", 0.8283, 0.4956, 0.0135], ["C", 0.9975, 0.8324, 0.0142], ["C", 0.0001, 0.3336, 0.0141], ["Si", 0.1667, 0.6667, 0.0543], ["Si", 0.3327, 0.9994, 0.053], ["Si", 0.1659, 0.1655, 0.0525], ["Si", 0.3332, 0.5004, 0.0529], ["Si", 0.499, 0.833, 0.0536], ["Si", 0.4995, 0.3342, 0.0527], ["Si", 0.6662, 0.6666, 0.0538], ["Si", 0.8341, 0.0014, 0.0529], ["Si", 0.6666, 0.1668, 0.0526], ["Si", 0.8317, 0.4983, 0.0537], ["Si", 0.9998, 0.8337, 0.0537], ["Si", 0.9999, 0.3329, 0.0536], ["C", 0.1667, 0.5, 0.0667], ["C", 0.3333, 0.8333, 0.0667], ["C", 0.1667, 1.0, 0.0667], ["C", 0.3333, 0.3333, 0.0667], ["C", 0.5, 0.6667, 0.0667], ["C", 0.5, 0.1667, 0.0667], ["C", 0.6667, 0.5, 0.0667], ["C", 0.8333, 0.8333, 0.0667], ["C", 0.6667, 1.0, 0.0667], ["C", 0.8333, 0.3333, 0.0667], ["C", 0.0, 0.6667, 0.0667], ["C", 0.0, 0.1667, 0.0667], ["Si", 0.1667, 0.5, 0.107], ["Si", 0.3333, 0.8333, 0.107], ["Si", 0.1667, 1.0, 0.107], ["Si", 0.3333, 0.3333, 0.107], ["Si", 0.5, 0.6667, 0.107], ["Si", 0.5, 0.1667, 0.107], ["Si", 0.6667, 0.5, 0.107], ["Si", 0.8333, 0.8333, 0.107], ["Si", 0.6667, 1.0, 0.107], ["Si", 0.8333, 0.3333, 0.107], ["Si", 0.0, 0.6667, 0.107], ["Si", 0.0, 0.1667, 0.107], ["C", 0.1667, 0.6667, 0.1204], ["C", 0.3333, 0.0, 0.1204], ["C", 0.1667, 0.1667, 0.1204], ["C", 0.3333, 0.5, 0.1204], ["C", 0.5, 0.8333, 0.1204], ["C", 0.5, 0.3333, 0.1204], ["C", 0.6667, 0.6667, 0.1204], ["C", 0.8333, 0.0, 0.1204], ["C", 0.6667, 0.1667, 0.1204], ["C", 0.8333, 0.5, 0.1204], ["C", 0.0, 0.8333, 0.1204], ["C", 0.0, 0.3333, 0.1204], ["Si", 0.1667, 0.6667, 0.1605], ["Si", 0.3333, 0.0, 0.1605], ["Si", 0.1667, 0.1667, 0.1605], ["Si", 0.3333, 0.5, 0.1605], ["Si", 0.5, 0.8333, 0.1605], ["Si", 0.5, 0.3333, 0.1605], ["Si", 0.6667, 0.6667, 0.1605], ["Si", 0.8333, 0.0, 0.1605], ["Si", 0.6667, 0.1667, 0.1605], ["Si", 0.8333, 0.5, 0.1605], ["Si", 0.0, 0.8333, 0.1605], ["Si", 0.0, 0.3333, 0.1605], ["C", 1.0, 0.5, 0.1737], ["C", 0.1667, 0.8333, 0.1737], ["C", 0.0, 0.0, 0.1737], ["C", 0.1667, 0.3333, 0.1737], ["C", 0.3333, 0.6667, 0.1737], ["C", 0.3333, 0.1667, 0.1737], ["C", 0.5, 0.5, 0.1737], ["C", 0.6667, 0.8333, 0.1737], ["C", 0.5, 1.0, 0.1737], ["C", 0.6667, 0.3333, 0.1737], ["C", 0.8333, 0.6667, 0.1737], ["C", 0.8333, 0.1667, 0.1737], ["Si", 1.0, 0.5, 0.2139], ["Si", 0.1667, 0.8333, 0.2139], ["Si", 0.0, 0.0, 0.2139], ["Si", 0.1667, 0.3333, 0.2139], ["Si", 0.3333, 0.6667, 0.2139], ["Si", 0.3333, 0.1667, 0.2139], ["Si", 0.5, 0.5, 0.2139], ["Si", 0.6667, 0.8333, 0.2139], ["Si", 0.5, 1.0, 0.2139], ["Si", 0.6667, 0.3333, 0.2139], ["Si", 0.8333, 0.6667, 0.2139], ["Si", 0.8333, 0.1667, 0.2139], ["C", 0.1667, 0.6667, 0.2273], ["C", 0.3333, 0.0, 0.2273], ["C", 0.1667, 0.1667, 0.2273], ["C", 0.3333, 0.5, 0.2273], ["C", 0.5, 0.8333, 0.2273], ["C", 0.5, 0.3333, 0.2273], ["C", 0.6667, 0.6667, 0.2273], ["C", 0.8333, 0.0, 0.2273], ["C", 0.6667, 0.1667, 0.2273], ["C", 0.8333, 0.5, 0.2273], ["C", 0.0, 0.8333, 0.2273], ["C", 0.0, 0.3333, 0.2273], ["H", 0.1667, 0.6667, 0.2501], ["H", 0.3333, 0.0, 0.2501], ["H", 0.1667, 0.1667, 0.2501], ["H", 0.3333, 0.5, 0.2501], ["H", 0.5, 0.8333, 0.2501], ["H", 0.5, 0.3333, 0.2501], ["H", 0.6667, 0.6667, 0.2501], ["H", 0.8333, 0.0, 0.2501], ["H", 0.6667, 0.1667, 0.2501], ["H", 0.8333, 0.5, 0.2501], ["H", 0.0, 0.8333, 0.2501], ["H", 0.0, 0.3333, 0.2501], ["O", 0.6433, 0.8186, 0.7589], ["O", 0.9819, 0.9638, 0.9632], ["O", 0.8816, 0.3726, 0.6579], ["O", 0.1228, 0.9386, 0.6639], ["Ge", 0.8392, 0.4061, 0.8487], ["O", 0.6163, 0.6249, 0.8243], ["Ge", 0.7016, 0.9985, 0.7681], ["Al", 0.8383, 0.9598, 0.6405], ["O", 0.58, 0.9959, 0.7944], ["O", 0.4922, 0.749, 0.9215], ["O", 0.0986, 0.4878, 0.922], ["O", 0.8357, 0.1536, 0.618], ["O", 0.4445, 0.3388, 0.918], ["O", 0.1677, 0.8404, 0.8692], ["Ge", 0.0949, 0.7968, 0.7574], ["O", 0.4604, 0.9512, 0.8654], ["Ge", 0.7692, 0.2531, 0.7254], ["Ge", 0.4623, 0.2294, 0.7228], ["O", 0.6744, 0.3523, 0.616], ["O", 0.6388, 0.2918, 0.7109], ["O", 0.1628, 0.3571, 0.686], ["O", 0.1836, 0.5837, 0.6689], ["O", 0.3614, 0.06, 0.7054], ["Al", 0.1329, 0.4539, 0.8864], ["Ge", 0.2967, 0.7895, 0.8604], ["O", 0.3908, 0.1904, 0.8676], ["O", 0.4607, 0.5317, 0.7682], ["Ge", 0.1791, 0.9843, 0.6975], ["Al", 0.9863, 0.8119, 0.6395], ["Ge", 0.7952, 0.6661, 0.8243], ["O", 0.2711, 0.8105, 0.9207], ["O", 0.6538, 0.4721, 0.658], ["O", 0.1269, 0.3148, 0.7445], ["Ge", 0.9347, 0.6454, 0.6985], ["O", 0.3226, 0.6797, 0.6161], ["O", 0.6488, 0.332, 0.9631], ["Ge", 0.4961, 0.3553, 0.636], ["O", 0.8403, 0.5752, 0.8501], ["O", 0.4947, 0.4923, 0.6156], ["Al", 0.082, 0.2637, 0.7795], ["Ge", 0.2035, 0.2784, 0.7163], ["O", 0.8603, 0.2039, 0.9636], ["O", 0.9544, 0.3861, 0.871], ["O", 0.8703, 0.3896, 0.8135], ["O", 0.4938, 0.9869, 0.9648], ["O", 0.1399, 0.4255, 0.7972], ["O", 0.972, 0.5181, 0.7119], ["Al", 0.5566, 0.5071, 0.795], ["O", 0.3908, 0.3446, 0.7161], ["O", 0.3125, 0.686, 0.9653], ["O", 0.6614, 0.8379, 0.9673], ["O", 0.3394, 0.291, 0.6604], ["Ge", 0.2967, 0.2399, 0.8954], ["O", 0.4498, 0.3281, 0.809], ["Al", 0.3317, 0.1634, 0.7874], ["O", 0.3729, 0.6549, 0.7208], ["Ge", 0.1703, 0.2689, 0.652], ["Ge", 0.39, 0.9123, 0.7955], ["O", 0.9171, 0.8486, 0.8194], ["O", 0.5232, 0.1332, 0.9163], ["O", 0.6611, 0.8475, 0.6178], ["Ge", 0.169, 0.8867, 0.905], ["O", 0.3439, 0.1583, 0.9641], ["O", 0.3816, 0.1892, 0.6165], ["O", 0.8885, 0.0756, 0.7812], ["Al", 0.9739, 0.9657, 0.7903], ["O", 0.202, 0.3262, 0.886], ["O", 0.1496, 0.1369, 0.7896], ["O", 0.0068, 0.5223, 0.6161], ["O", 0.7497, 0.7458, 0.9225], ["O", 0.2529, 0.616, 0.8683], ["O", 0.5115, 0.5367, 0.9634], ["O", 0.8257, 0.806, 0.6576], ["O", 0.9665, 0.6514, 0.661], ["O", 0.1377, 0.7974, 0.9667], ["O", 0.3887, 0.0702, 0.8127], ["O", 0.3538, 0.7283, 0.7753], ["Al", 0.17, 0.6604, 0.6355], ["O", 0.7098, 0.0034, 0.6607], ["Al", 0.1943, 0.6046, 0.7946], ["O", 0.1582, 0.3389, 0.9649], ["O", 0.1455, 0.8076, 0.6183], ["Al", 0.0177, 0.3563, 0.9507], ["Al", 0.143, 0.6551, 0.9465], ["O", 0.0498, 0.6307, 0.7763], ["Ge", 0.4616, 0.6792, 0.7526], ["O", 0.1705, 0.3421, 0.6189], ["Al", 0.3761, 0.666, 0.6833], ["Al", 0.8417, 0.1917, 0.657], ["Ge", 0.495, 0.2387, 0.9416], ["Al", 0.4824, 0.2301, 0.8348], ["O", 0.9848, 0.1359, 0.6574], ["O", 0.4111, 0.828, 0.6655], ["O", 0.8507, 0.6543, 0.6162], ["Ge", 0.5462, 0.8964, 0.6407], ["O", 0.6753, 0.0712, 0.7375], ["O", 0.7499, 0.5473, 0.7906], ["O", 0.6444, 0.26, 0.8539], ["O", 0.9761, 0.8559, 0.7634], ["O", 0.0935, 0.8041, 0.7179], ["O", 0.5086, 0.9992, 0.6172], ["Ge", 0.9031, 0.7987, 0.9442], ["Al", 0.8617, 0.4696, 0.7824], ["Al", 0.4279, 0.8412, 0.942], ["O", 0.4474, 0.2119, 0.7591], ["O", 0.1898, 0.0595, 0.9084], ["Al", 0.0244, 0.4319, 0.686], ["O", 0.2747, 0.7669, 0.8206], ["O", 0.7773, 0.6442, 0.705], ["Ge", 0.5923, 0.6967, 0.9421], ["O", 0.1145, 0.0874, 0.7142], ["O", 0.5196, 0.6452, 0.6727], ["O", 0.8849, 0.2461, 0.6996], ["O", 0.0015, 0.762, 0.9187], ["O", 0.2666, 0.9257, 0.7702], ["Al", 0.8294, 0.4888, 0.6377], ["O", 0.8328, 0.3439, 0.7571], ["Al", 0.6794, 0.6447, 0.6735], ["O", 0.0099, 0.5046, 0.9678], ["O", 0.8296, 0.6539, 0.9676], ["O", 0.975, 0.9584, 0.6166], ["Al", 0.5159, 0.1218, 0.8803]]}, "definitions": "The barrier for holes is the channel's valence edge less the insulator's, and that for electrons is the insulator's conduction edge less the channel's. By our own rule, the glass's valence edge passes over one filled level for every 20 anions, which in oxides usually puts it 0.2 to 0.7 eV under the highest, and with nitrogen can put it further. Its conduction edge passes over up to as many empty levels that are spread over fewer than ten atoms.", "run_times": ["r²SCAN and HSE06 on the channel's crystal (8 atoms): 8 s on 16 vCPUs (Intel Xeon).", "melt, quench and vibrations of the glass with PET-MAD, 6 runs (121 atoms): 3,716 to 3,879 s each on 4 vCPUs (AMD EPYC).", "r²SCAN relaxation of the glass in the DFT code, 6 runs (121 atoms): 170 to 587 s each on 16 vCPUs (AMD EPYC, Intel Xeon).", "levels of the glass in the DFT code, once with HSE06 and twice with dielectric-dependent PBE0, 6 runs (121 atoms): 421 to 585 s each on 16 vCPUs (AMD EPYC, Intel Xeon).", "melt and quench of the insulator on the channel with PET-MAD, 10 runs (290 atoms): 1,272 to 2,353 s each on 16 vCPUs (AMD EPYC).", "r²SCAN relaxation of the stack in the DFT code, 10 runs (386 atoms): 254 to 558 s each on 16 vCPUs (AMD EPYC, Intel Xeon)."]}